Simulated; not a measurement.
{"material": "amorphous SiO₂/largely crystalline HfO₂ with an oxide layer of 75% Al and 25% P", "family": "dipole layers between amorphous silica and largely crystalline hafnia", "design": {"dopant": "Al", "codopant": "P", "share": 25}, "added_cations_1e14_per_cm2": {"Al": 5.44, "P": 1.81}, "method": "Learned potentials made this structure. NEP89 quenched the two films, and PET-MAD relaxed them, and then, with every mass set to 25 u, melted the middle of the stack at 5000 K, held it at 3200 K for 4.5 ps, cooled it to 1400 K in 9 ps and then to 100 K, and relaxed it. r²SCAN at 500 eV (PAW, Γ point, dipole correction) then relaxed it for up to 12 steps, towards 0.12 eV/Å. Atoms tagged 0 stayed where the potentials put them, and those tagged 2 moved as one body. The undoped stacks' and crystalline oxides' values were calculated beforehand in the DFT code, with the same PAW files. A threshold shift is the vacuum step of a blank, which is the same stack with a layer of HfO₂, less this stack's. In trials with P alone, no chain of bonds joined the silica to the hafnia in 3 of 16 cells. The shift of such a cell is that of two separate faces with the oxide between them, and not of a bonded gate stack.", "check_against_measurements": "This method missed its check: for six elements, differences between mean shifts were 0.32 V off, where 0.25 was allowed and predicting no change gives 0.44. That supports a large change's direction, and not its size. The other quantities are unchecked. Measured with Al alone, in other stacks: +40 mV for each 10¹⁴/cm² (Suarez-Segovia et al., IEEE Electron Device Letters), and +0.12 V for 0.56 nm of its oxide (Zheng et al., IEEE Transactions on Electron Devices, 2022). No measured shift was compared for P.", "limits": "There is no silicon channel, gate metal or fixed charge, and the layer was put at the interface by hand. The potentials have no explicit long-range electrostatics. PET-MAD's energies favour large dipoles more than r²SCAN's do, so it probably exaggerates differences between layers. The slab's free faces can set its gap. The melt's height is fixed by an assumed volume for each oxide, which the added thickness mostly repeats.", "note": "This is one small glass. Its step scatters from glass to glass by 0.6 to 1.2 V, depending on the layer, so only the mean of many is a prediction. A state's shares are as the DFT code divides it among the atoms, and another division would give other shares.", "zero_of_the_shifts": "The blank only adds HfO₂ to HfO₂, which should shift nothing, yet its vacuum step lies 0.26 ± 0.05 V from that of the stack with no layer, for an unknown cause. So the zero of these shifts is unsure by about that much, and those from the blank were mostly more negative than the measured ones.", "threshold_shift_of_all_cells_V": {"mean": 0.041, "standard_error": 0.094, "cells": 127, "mean_from_the_stack_with_no_layer": 0.302}, "r2SCAN": {"vacuum_step_hafnia_less_silica_eV": -1.94, "slab_gap_eV": 3.554, "highest_filled_state_shares": {"Si": 0.01, "O": 0.94, "Hf": 0.01, "Al": 0.04, "P": 0.0}, "lowest_empty_state_shares": {"Si": 0.0, "O": 0.4, "Hf": 0.6, "Al": 0.0, "P": 0.0}, "threshold_shift_V": -0.142, "largest_force_left_eV_per_angstrom": 0.438, "dopants": {"Al": {"effective_coordination_number": 3.78, "oxygen_bond_angstrom": 1.766, "share_of_its_oxygens_on_Si": 0.32, "share_of_its_oxygens_on_Hf": 0.42}, "P": {"effective_coordination_number": 3.96, "oxygen_bond_angstrom": 1.539, "share_of_its_oxygens_on_Si": 0.12, "share_of_its_oxygens_on_Hf": 0.5}}, "Si_O_Si_bridges": 45, "oxygens_on_one_Si": 6, "O_O_bonds": 0}, "structure_from_the_learned_potentials": {"cell_angstrom": [10.5, 10.5, 29.0], "elements": "Si Si Si O O Si O Si O O O O O Si O Si O Si O O O Si O O Si O O O O O Si Si Si O Si Si O Si O O O O Si O Si O O O O O Si Si O O O Si Si O O O Si O O Si O O O O O O O O Hf O O O Hf O O O O O O O O O O O Hf Hf O O O O Hf O Hf Hf Hf Hf Hf O O O O Hf O Hf O Hf Hf O O O O Hf O O Hf O Hf Hf Hf O O Hf Hf O Hf Hf O O O O Hf O O O O O O O O O O O O O O Al Al O O Al Al O O Al O O P Al P O O O", "tags": "1000001001111010101000100000111111001100000110100011111111101111011010001222122122122221111112211121212112121222112111222112211122122121112212211111111111111111111111", "positions_angstrom": [[4.266, 5.054, 11.677], [4.351, 6.326, 8.876], [2.448, 8.462, 8.027], [2.838, 4.144, 6.187], [7.627, 9.33, 5.329], [5.653, 1.527, 7.776], [5.293, 0.59, 9.015], [7.677, 0.293, 6.024], [6.146, 0.677, 6.457], [0.581, 4.76, 12.797], [7.691, 7.692, 12.495], [3.953, 6.079, 10.446], [4.169, 9.034, 13.484], [7.079, 5.138, 6.129], [8.836, 10.042, 11.901], [1.261, 4.443, 6.437], [4.359, 3.505, 11.174], [0.442, 7.311, 6.378], [3.996, 10.061, 11.047], [1.574, 8.473, 6.644], [0.241, 3.421, 5.636], [9.214, 2.897, 5.952], [5.93, 5.54, 12.071], [8.537, 1.519, 5.293], [8.112, 7.9, 5.959], [5.745, 7.101, 8.718], [7.882, 7.853, 7.58], [10.353, 6.924, 7.829], [10.012, 3.854, 10.489], [0.658, 0.239, 11.12], [0.152, 7.546, 9.329], [9.718, 10.234, 10.574], [6.697, 6.962, 11.455], [0.429, 6.163, 10.114], [7.291, 6.694, 8.569], [4.309, 4.074, 6.866], [6.346, 10.031, 12.511], [7.764, 9.304, 12.796], [3.362, 9.729, 8.375], [4.557, 2.524, 7.178], [8.149, 4.062, 5.568], [8.451, 0.153, 7.441], [8.473, 1.536, 8.31], [9.662, 8.724, 9.878], [3.847, 0.202, 9.58], [7.405, 5.312, 7.721], [1.527, 8.376, 9.328], [3.285, 7.091, 7.941], [7.002, 2.208, 8.38], [9.685, 7.836, 5.525], [4.937, 9.294, 12.12], [9.911, 3.798, 12.153], [7.646, 6.575, 10.16], [3.237, 5.087, 12.917], [10.218, 2.261, 12.589], [0.947, 1.19, 12.453], [2.936, 2.756, 10.818], [9.085, 0.953, 9.697], [1.15, 0.334, 13.757], [4.376, 4.826, 8.3], [1.83, 4.916, 13.847], [5.462, 7.975, 11.288], [2.065, 4.0, 10.281], [0.7, 4.604, 9.669], [0.984, 4.418, 8.057], [3.04, 1.602, 9.681], [2.292, 2.071, 12.118], [9.368, 2.627, 7.55], [8.225, 0.52, 16.254], [7.318, 6.586, 5.395], [1.026, 5.926, 5.799], [5.529, 4.662, 5.94], [1.411, 9.959, 19.559], [3.868, 6.398, 21.885], [6.355, 1.152, 23.644], [3.868, 9.898, 21.886], [6.492, 2.937, 19.629], [6.398, 6.398, 21.687], [1.15, 6.394, 21.708], [5.173, 4.623, 19.983], [6.354, 4.65, 23.641], [3.556, 1.144, 23.704], [8.196, 10.336, 18.824], [8.795, 8.146, 23.707], [1.11, 4.645, 23.664], [6.355, 8.155, 23.637], [9.124, 2.891, 21.892], [5.716, 1.122, 20.111], [6.469, 9.799, 19.581], [3.857, 8.168, 18.258], [7.673, 7.948, 19.542], [10.478, 4.603, 20.046], [4.978, 6.352, 18.117], [6.397, 9.905, 21.683], [2.407, 6.395, 23.287], [2.623, 2.95, 17.481], [1.241, 6.468, 19.478], [9.088, 4.574, 18.549], [10.242, 1.143, 22.187], [9.464, 1.124, 17.812], [7.648, 9.896, 23.272], [2.472, 8.094, 19.796], [1.152, 9.896, 21.706], [4.992, 2.794, 18.314], [2.461, 4.691, 19.502], [2.406, 2.894, 23.287], [7.062, 5.9, 14.668], [10.239, 4.643, 22.19], [7.52, 5.732, 17.727], [7.648, 6.396, 23.274], [2.407, 9.895, 23.288], [9.124, 9.894, 21.89], [10.082, 6.424, 18.195], [2.63, 1.296, 19.499], [6.399, 2.894, 21.684], [1.398, 2.883, 19.509], [0.626, 1.223, 16.356], [8.06, 8.555, 16.633], [7.647, 2.892, 23.273], [3.555, 8.145, 23.703], [4.986, 4.648, 22.168], [3.984, 4.54, 18.161], [6.464, 6.324, 19.542], [1.152, 2.89, 21.705], [3.87, 2.897, 21.888], [9.21, 8.326, 18.331], [3.836, 1.047, 17.585], [2.325, 6.662, 17.667], [4.985, 8.149, 22.166], [4.987, 1.148, 22.167], [2.69, 9.852, 18.035], [1.111, 8.147, 23.664], [8.794, 4.642, 23.705], [1.107, 8.765, 15.803], [10.24, 8.146, 22.189], [7.72, 4.705, 20.004], [0.038, 1.282, 19.838], [10.476, 8.187, 20.049], [1.111, 1.147, 23.664], [8.797, 1.142, 23.706], [8.184, 2.628, 18.555], [9.125, 6.395, 21.895], [3.554, 4.647, 23.702], [5.197, 8.115, 19.996], [1.712, 3.644, 14.873], [0.074, 3.243, 17.747], [1.816, 6.213, 14.766], [6.119, 9.731, 15.506], [7.157, 3.526, 16.116], [4.379, 9.434, 15.158], [6.739, 5.341, 16.221], [8.439, 4.235, 12.621], [3.825, 8.076, 16.151], [1.454, 10.398, 15.399], [2.132, 7.401, 15.952], [0.016, 9.847, 18.091], [5.158, 9.954, 18.058], [7.0, 4.7, 13.43], [5.011, 4.503, 16.188], [3.25, 0.234, 15.742], [7.623, 9.711, 15.719], [1.254, 2.878, 16.334], [5.753, 3.196, 15.533], [5.853, 3.427, 14.013], [8.276, 9.472, 14.33], [5.093, 1.918, 15.933]]}, "structure_after_r2SCAN": {"cell_angstrom": [10.5, 10.5, 29.0], "elements": "Si Si Si O O Si O Si O O O O O Si O Si O Si O O O Si O O Si O O O O O Si Si Si O Si Si O Si O O O O Si O Si O O O O O Si Si O O O Si Si O O O Si O O Si O O O O O O O O Hf O O O Hf O O O O O O O O O O O Hf Hf O O O O Hf O Hf Hf Hf Hf Hf O O O O Hf O Hf O Hf Hf O O O O Hf O O Hf O Hf Hf Hf O O Hf Hf O Hf Hf O O O O Hf O O O O O O O O O O O O O O Al Al O O Al Al O O Al O O P Al P O O O", "tags": "1000001001111010101000100000111111001100000110100011111111101111011010001222122122122221111112211121212112121222112111222112211122122121112212211111111111111111111111", "positions_angstrom": [[4.332, 5.005, 11.631], [4.351, 6.326, 8.876], [2.448, 8.462, 8.027], [2.838, 4.144, 6.187], [7.627, 9.33, 5.329], [5.653, 1.527, 7.776], [5.298, 0.594, 9.017], [7.677, 0.293, 6.024], [6.146, 0.677, 6.457], [0.658, 4.738, 12.706], [7.702, 7.674, 12.463], [3.98, 6.058, 10.447], [4.173, 8.977, 13.388], [7.079, 5.138, 6.129], [8.844, 10.045, 11.837], [1.261, 4.443, 6.437], [4.402, 3.464, 11.107], [0.442, 7.311, 6.378], [3.998, 10.051, 11.011], [1.574, 8.473, 6.644], [0.241, 3.421, 5.636], [9.214, 2.897, 5.952], [5.974, 5.511, 12.055], [8.537, 1.519, 5.293], [8.112, 7.9, 5.959], [5.745, 7.101, 8.718], [7.882, 7.853, 7.58], [10.353, 6.924, 7.829], [10.01, 3.844, 10.466], [0.676, 0.243, 11.058], [0.16, 7.536, 9.325], [9.737, 10.234, 10.523], [6.718, 6.935, 11.422], [0.434, 6.155, 10.108], [7.291, 6.694, 8.569], [4.309, 4.074, 6.866], [6.355, 10.001, 12.433], [7.78, 9.293, 12.716], [3.362, 9.729, 8.375], [4.557, 2.524, 7.178], [8.149, 4.062, 5.568], [8.451, 0.153, 7.441], [8.473, 1.536, 8.31], [9.668, 8.726, 9.837], [3.846, 0.208, 9.557], [7.405, 5.312, 7.721], [1.536, 8.36, 9.33], [3.285, 7.091, 7.941], [7.002, 2.208, 8.38], [9.685, 7.836, 5.525], [4.952, 9.258, 12.038], [9.941, 3.801, 12.126], [7.669, 6.549, 10.144], [3.329, 5.004, 12.881], [10.228, 2.254, 12.554], [0.961, 1.185, 12.39], [2.95, 2.754, 10.77], [9.1, 0.968, 9.684], [1.172, 0.287, 13.668], [4.376, 4.826, 8.3], [1.909, 4.808, 13.75], [5.49, 7.945, 11.22], [2.079, 4.006, 10.265], [0.704, 4.6, 9.658], [0.984, 4.418, 8.057], [3.03, 1.601, 9.635], [2.308, 2.069, 12.073], [9.368, 2.627, 7.55], [8.244, 0.576, 16.102], [7.318, 6.586, 5.395], [1.026, 5.926, 5.799], [5.529, 4.662, 5.94], [1.448, 9.869, 19.31], [3.98, 6.349, 21.642], [6.467, 1.103, 23.401], [3.98, 9.848, 21.643], [6.566, 2.918, 19.367], [6.509, 6.349, 21.444], [1.262, 6.345, 21.465], [5.267, 4.7, 19.734], [6.466, 4.6, 23.398], [3.667, 1.095, 23.462], [8.293, 10.333, 18.674], [8.907, 8.097, 23.464], [1.221, 4.596, 23.421], [6.467, 8.105, 23.394], [9.236, 2.842, 21.65], [5.819, 1.083, 19.87], [6.599, 9.765, 19.364], [3.982, 8.175, 18.057], [7.822, 7.961, 19.456], [10.536, 4.538, 19.801], [5.375, 6.25, 17.663], [6.509, 9.856, 21.44], [2.518, 6.346, 23.044], [2.653, 2.905, 17.333], [1.392, 6.385, 19.289], [9.199, 4.544, 18.273], [10.354, 1.094, 21.944], [9.538, 1.052, 17.656], [7.76, 9.847, 23.029], [2.576, 8.033, 19.565], [1.263, 9.847, 21.464], [4.927, 2.785, 18.244], [2.537, 4.607, 19.363], [2.518, 2.844, 23.044], [6.938, 5.982, 14.705], [10.351, 4.594, 21.947], [7.911, 6.072, 17.572], [7.759, 6.347, 23.031], [2.518, 9.846, 23.045], [9.236, 9.845, 21.648], [10.377, 6.351, 17.938], [2.702, 1.216, 19.312], [6.511, 2.845, 21.442], [1.49, 2.813, 19.268], [0.74, 1.102, 16.263], [8.027, 8.615, 16.53], [7.759, 2.843, 23.03], [3.667, 8.096, 23.461], [5.098, 4.598, 21.925], [4.004, 4.562, 17.951], [6.65, 6.315, 19.329], [1.264, 2.84, 21.462], [3.982, 2.847, 21.646], [9.282, 8.116, 18.103], [3.946, 1.032, 17.448], [2.649, 6.481, 17.518], [5.097, 8.1, 21.923], [5.099, 1.098, 21.924], [2.793, 9.787, 17.844], [1.222, 8.098, 23.422], [8.905, 4.593, 23.462], [1.294, 8.656, 15.66], [10.352, 8.096, 21.946], [7.802, 4.661, 19.702], [0.138, 1.2, 19.61], [10.574, 8.095, 19.827], [1.223, 1.098, 23.421], [8.909, 1.093, 23.463], [8.307, 2.565, 18.401], [9.237, 6.346, 21.652], [3.666, 4.598, 23.459], [5.305, 8.019, 19.722], [1.761, 3.492, 14.692], [0.128, 3.192, 17.496], [1.882, 6.068, 14.714], [6.157, 9.786, 15.33], [6.916, 3.871, 16.518], [4.446, 9.44, 15.02], [6.628, 5.689, 16.34], [8.523, 4.323, 12.676], [3.974, 8.028, 15.982], [1.554, 10.307, 15.274], [2.311, 7.297, 15.786], [0.045, 9.692, 17.866], [5.261, 9.91, 17.853], [7.078, 4.779, 13.48], [4.675, 4.4, 15.924], [3.341, 0.235, 15.59], [7.646, 9.763, 15.588], [1.324, 2.762, 16.155], [5.743, 3.292, 15.601], [6.173, 3.386, 14.136], [8.333, 9.476, 14.232], [5.29, 1.896, 15.951]]}, "run_times": ["melt and quench of 2 cells with the learned potential PET-MAD, 64 runs (166 atoms): 2,057 to 5,194 s each on 4 vCPUs (AMD EPYC, Intel Xeon).", "r²SCAN relaxation, 127 runs (166 atoms): 99 to 726 s each on 16 vCPUs (AMD EPYC, Intel Xeon).", "HSE06 single point, 4 runs (166 atoms): 439 to 823 s each on 16 vCPUs (AMD EPYC, Intel Xeon)."]}